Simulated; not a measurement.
{"formula": "Ba3Lu2O5S", "space_group": "P4/mmm", "property": "orbital make-up of the electronic states", "method": {"name": "r²SCAN, with Löwdin's projections of the states", "program": "our DFT code", "known_error": "In our tests on 61 crystals, our DFT code and VASP agreed within 0.05 eV on a centre and 1 point on a share nine times in ten, but another choice of orbitals often changes a share by 10 to 60% of itself, and typically moves a centre by 0.1 eV, or by 0.3 for an early metal's d and 0.7 for a metal's p."}, "notes": ["Our DFT code projects the states on free atoms' orbitals, made orthogonal by Löwdin's method, and our own script averages over energy, so counts and shares are approximate.", "A shell's centre is the mean energy of the middle 80% of its filled states, over all its element's atoms, and its marks are the means around their 10% and 90% points. Its count includes its share of the bonds, so a formally empty shell has one too.", "What a shell has below the lowest energy that is counted, as in the 2s bands of N, O and F, is left out, so its count can be short.", "Energies are from the valence-band top, and states are counted down to −12 eV, or −17 for Ba 5p. A shell may have gaps between its marks, so its centre is a mean and needn't be a level. Weight in a distant band can pull a mark far out, and the centre too.", "The shares of the highest filled and the lowest empty state are means over any states that are degenerate with them. Those within 0.3 eV can differ, since a flatter band nearby can outweigh that state.", "The rest of the states lies in shells that aren't named, such as most elements' outer s, or in no orbital, as between the atoms. Most metals' empty p shells aren't projected on, so their neighbours' counts and shares take in part of that weight.", "The empty d shell of Ba is projected on for the shares, and not for the counts.", "The d shells of Ba and Lu are wide enough to take in part of the neighbours' states, so their weight in the filled states can be too high.", "r²SCAN puts Lu's filled 4f levels too high, so their centre is too shallow, and their share of the highest filled states can be too high.", "These states are calculated without spin–orbit coupling, which would split Ba 5p and Lu 4f.", "The remaining notes are on the crystal's structure and ground state.", "The gap in r²SCAN is typically 20 to 30% too narrow, by our tests."], "structure": {"cell": {"a": 4.307, "c": 11.404}, "sites": [["Ba", "1a", 0, 0, 0], ["Ba", "2g", 0, 0, 0.3492], ["Lu", "2h", 0.5, 0.5, 0.1823], ["O", "1c", 0.5, 0.5, 0], ["O", "4i", 0, 0.5, 0.2059], ["S", "1d", 0.5, 0.5, 0.5]], "relaxed_in": "r²SCAN", "starting_structure": "a calculated one, made by putting other elements into a structure from the Materials Project or the Crystallography Open Database and relaxing it with the learned potential PET-OMat"}, "values": {"filled_shells": {"Ba 5p": {"electrons_per_atom": 5.9, "centre_eV": -11.86, "lower_mark_eV": -12.6, "upper_mark_eV": -10.8}, "Lu 5d": {"electrons_per_atom": 1.4, "centre_eV": -2.78, "lower_mark_eV": -4.3, "upper_mark_eV": -1.5}, "Lu 4f": {"electrons_per_atom": 14.0, "centre_eV": -2.06, "lower_mark_eV": -2.6, "upper_mark_eV": -1.4}, "O 2p": {"electrons_per_atom": 5.1, "centre_eV": -2.31, "lower_mark_eV": -3.5, "upper_mark_eV": -1.0}, "S 3p": {"electrons_per_atom": 5.3, "centre_eV": -0.71, "lower_mark_eV": -1.5, "upper_mark_eV": -0.2}}, "shares_within_0.3_eV_of_the_valence_band_top_percent": {"S 3p": 76, "O 2p": 12, "Ba 5d": 7, "Lu 4f": 2, "the rest": 3}, "shares_within_0.3_eV_of_the_conduction_band_bottom_percent": {"Ba 5d": 75, "Lu 5d": 4, "O 2p": 3, "the rest": 17}, "shares_of_the_highest_filled_state_percent": {"S 3p": 76, "O 2p": 15, "Ba 5d": 4, "Lu 4f": 3, "the rest": 3}, "shares_of_the_lowest_empty_state_percent": {"Ba 5d": 72, "Lu 5d": 4, "O 2p": 2, "the rest": 21}}, "ground_state": {"method": "r²SCAN", "program": "our DFT code", "energy_above_hull_meV_per_atom": 19, "magnetic_order": "none"}, "notes_on_the_results": {"notes": ["The highest energy at which Ba 5p holds most of the states is −10.94 eV, and the next band begins 0.50 eV above that."]}, "run_times": {"this_property": ["Our DFT code, r²SCAN single point with density of states, 2 runs (11 atoms, 108 k-points, 845-point k-mesh for the density of states): 18 s each on 16 vCPUs (Intel Xeon).", "Of these, the runs added for the analysis of the shells (methods run: r²SCAN) used 4.8 vCPU-minutes.", "Of these, the runs added for the analysis of the band edges (methods run: r²SCAN) used 4.8 vCPU-minutes.", "A calculation may also rest on runs that weren't added for it."]}}